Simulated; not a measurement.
{"formula": "YNb4N6", "space_group": "Cmcm", "property": "optical response and colour of a metal", "method": {"name": "r²SCAN", "program": "dft", "known_error": "In our tests on 21 metals, its reflectance near 633 nm missed the measured one by 4 percentage points in the median, but by 19 to 28 in copper, TiN and AuAl₂, and in an earlier test by 38 in VN."}, "notes": ["The spectrum is that of independent particles, without local fields or spin–orbit coupling. The free electrons' damping isn't calculated, but taken as 0.1 eV. The transitions between bands are smeared by 0.1 eV, and their lifetimes, which would smooth peaks and dips, are left out.", "A reflectance is a flat surface's at normal incidence, and the colour is that of its mirror reflection in daylight. They and ε are means over polarisations. The film is free-standing and has that mean ε, and the sunlight is AM1.5G. The sphere is far smaller than the wavelength, and a value for a range is a mean over photon energy. The dip is the lowest clear local minimum from 390 to 750 nm, and its place is only rough.", "The lowest plasmon is taken as the first energy at which ε₁ rises through zero with an ε₂ under 2, or under 5 if that zero is sharp. The strongest peak of energy loss can lie far higher. Over 8 eV ε₁ often grazes zero, so the plasmon can be many eV wide, and another zero could have counted. Its energy hasn't been tested against measurement."], "caution": "Some of these results are doubtful; see the notes after them.", "structure": {"cell": {"a": 3.12, "b": 10.215, "c": 15.671}, "sites": [["Y", "4c", 0, 0.1543, 0.25], ["Nb", "8f", 0, 0.1015, 0.6314], ["Nb", "8f", 0, 0.3521, 0.5417], ["N", "4a", 0, 0, 0], ["N", "4c", 0, 0.8295, 0.25], ["N", "8f", 0, 0.2664, 0.0937], ["N", "8f", 0, 0.4625, 0.6582]], "relaxed_in": "r²SCAN", "starting_structure": "a calculated one from the Alexandria database"}, "values": {"unscreened_plasma_energy_of_free_electrons_eV": 2.76, "least_unscreened_plasma_energy_over_polarisations_eV": 1.19, "polarisation_of_plasmon_and_onset": "along a", "lowest_plasmon_eV": 14.68, "interband_onset_eV": null, "reflectance_percent": {"450 nm": 32, "550 nm": 51, "633 nm": 62, "650 nm": 62}, "permittivity_at_633_nm": {"ε1": -2.7, "ε2": 21}, "dip_in_reflectance": {"wavelength_nm": 420, "reflectance_percent": 30}, "interband_ε2": {"0.5 eV": 24, "0.75 eV": 13, "1 eV": 16, "1.25 eV": 23, "1.5 eV": 31, "2 eV": 20, "3 eV": 7.5, "5 eV": 8.8}, "plasmonic_quality_−ε1/ε2_at_633_nm": 0.12, "colour_CIELAB": {"L*": 77, "a*": 4, "b*": 22, "C*": 22}, "sunlight_absorbed_by_an_opaque_piece_percent": 48, "daylight_through_a_10_nm_film_percent": 34, "width_of_hyperbolic_range_eV": 0.33, "absorption_of_a_small_sphere_in_water_um2_per_um3": {"400 to 700 nm": 19, "700 to 1350 nm": 3.3}, "mean_interband_ε2_from_800_to_2500_nm": 20}, "ground_state": {"method": "r²SCAN", "program": "dft", "energy_above_hull_meV_per_atom": 36, "magnetic_order": "none"}, "notes_on_the_results": {"notes": ["The free electrons' plasma energy is 2.76 eV (4.5 along a, 1.2 along b and 1.2 along c). The plasmon is given for light polarised along a, where the crystal conducts best. That polarisation's ε₁ first rises through zero at 2.58 eV, but with an ε₂ of 4.4 that is too damped to count as a plasmon. With such a loss a zero counts only if its width is under a fifth of its energy, and this one's width is 0.73 eV. The lowest zero that is sharp, or has little loss, is the plasmon at 14.68 eV.", "Up to 8 eV, the mean ε₂ of the transitions between bands has local peaks of 33 at 1.6 eV and 10 at 3.4 eV. For light polarised along a, the ε₂ of the transitions between bands is already over 1 at 0.3 eV, the lowest energy that is looked at, so no onset is given. A clear window, in which it stays under 1 just above the plasmon, is looked for only where the plasmon lies under 5 eV.", "At 633 nm, by axis, ε is −11 + 9.4i along a, 2.7 + 29i along b and 0.44 + 26i along c. Depending on the polarisation, it reflects 71% along a, 58% along b and 57% along c, a contrast of 14 points.", "Between 0.5 and 5 eV, a small sphere of it in water absorbs with its most prominent peak at 2.41 eV, where its cross-section for each volume is 28 μm² per μm³ and ε is −2.1 + 5.0i for the polarisation that absorbs most. By 5 eV that cross-section has risen further, to 37. The sphere's plasmon needs ε₁ near −3.5 and a small ε₂.", "From 0.32 eV to 0.65 eV the crystal is hyperbolic: ε₁ is negative for one polarisation and positive for another, and in both larger in size than ε₂. The loss matters least at 0.36 eV, where ε is −129 + 100i along a, 23 + 26i along b and 15 + 11i along c. Its lower end is set by the positive ε₁, and just beyond it ε is 12 + 13i along c. Its upper end is set by the negative ε₁, and just beyond it ε is −37 + 38i along a.", "Its free electrons move almost only along one direction. Such a metal often opens a gap by a Peierls distortion, which needs a larger cell or less symmetry than the relaxation allows."]}, "run_times": {"this_property": ["r²SCAN single point with independent-particle optics (22 atoms, 300 k-points, 227 bands, k·p interpolation between the k-points): 2.0 min on 16 vCPUs (Intel Xeon)."]}}